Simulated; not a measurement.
{"formula": "Sc6Bi5Te", "space_group": "C2/m", "property": "Bader charges", "method": {"name": "r²SCAN+rVV10, with Bader's analysis of the density", "program": "our DFT code", "known_error": "In our tests on over 100 crystals, our DFT code's and VASP's mean charges of an element differed by 0.01 e in the median, and by about 0.3 e at most, in perchlorates, where our DFT code's match a calculation with all the electrons."}, "notes": ["A Bader charge is not an oxidation state: in a salt it's usually smaller, and in an alloy it also counts how the atoms share the space.", "Our own script averages the atoms' charges, and gives any maximum of the density on a bond between two like atoms of a non-metal or metalloid to those atoms.", "Electrons between the atoms, as in an electride, count as an atom's unless the density has a maximum there.", "The values leave out spin–orbit coupling."], "values": {"mean_charges_e": {"Sc": 1.55, "Bi": -1.58, "Te": -1.41}, "mean_basin_volumes_Å3": {"Sc": 12.7, "Bi": 40.5, "Te": 39.1}}, "structure": {"cell": {"a": 7.298, "b": 12.656, "c": 7.299, "beta": 109.45}, "sites": [["Sc", "4i", 0.2486, 0, 0.7513], ["Sc", "8j", 0.2488, 0.1675, 0.249], ["Bi", "2a", 0, 0, 0], ["Bi", "4g", 0, 0.3338, 0], ["Bi", "4h", 0, 0.1667, 0.5], ["Te", "2d", 0, 0.5, 0.5]], "relaxed_in": "r²SCAN+rVV10", "starting_structure": "a calculated one from the Alexandria database"}, "ground_state": {"method": "r²SCAN+rVV10", "program": "our DFT code", "energy_above_hull_meV_per_atom": 5, "magnetic_order": "none"}, "run_times": {"this_property": ["Our DFT code, r²SCAN+rVV10 single point with Bader charges (12 atoms, 288 k-points): 11 s on 16 vCPUs (AMD EPYC)."]}}